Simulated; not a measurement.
{"formula": "C30H37NO6", "space_group": "P1", "property": "relaxed structure and formation energy", "method": {"name": "r²SCAN+rVV10", "program": "dft", "known_error": "On molecular and organic crystals with hydrogen in our tests, none with a Hubbard U, it put 14 formation energies 0.1 eV per atom below their measured enthalpies, and made volumes 5% too small, on average. Its competing phases and elements may have used any of our builds. Put on one zero, their energies agreed within 0.13 meV per atom in nine of ten, but about one magnetic run in fifty ended in another state."}, "notes": ["The hull is built from a list of measured and predicted phases of these elements, in the same method. Most of those were relaxed by a learned potential and then loosely by DFT, which in a few left the potential's cell as it was.", "The formation energy leaves out zero-point energy, which matters with so much hydrogen.", "The cohesive energy is relative to free atoms, and not to free molecules.", "An organic compound can lie far above the hull and still keep, since its bonds change only over high barriers.", "The groups are judged by their atoms' distances, and leave out bonds to metals.", "A label such as C1 counts that element's sites, in the structure's order.", "The formation energy is relative to graphite, H₂ molecules, O₂ molecules and N₂ molecules.", "Our list of phases has no other structure of this formula, so none was compared.", "In a crystal of molecules, the gap in r²SCAN+rVV10 was typically 35 to 45% narrower than by G₀W₀ in our tests."], "values": {"formation_energy_eV_per_atom": -0.208, "energy_above_hull_meV_per_atom": 168, "cohesive_energy_eV_per_atom": 4.8, "band_gap_eV": 2.91, "gap_is_direct": true, "least_direct_gap_eV": 2.91, "density_g_per_cm3": 1.4, "volume_Å3_per_atom": 8.12, "magnetic_order": "none", "covalent_groups_of_non_metals_per_formula_unit": {"C30H37NO6": 1}, "dimensions_of_bonding": 0, "is_polar": true, "nearest_neighbours_Å": {"H–O": 0.98, "C–H": 1.08, "C–O": 1.21, "C–C": 1.35, "C–N": 1.47}, "neighbours": {"C1, C3, C9, C10 and C27": "1 H at 1.08 to 1.09 Å and 2 C at 1.39 to 1.40 Å (C–C–C 120°)", "C2 and C14": "1 H at 1.10 Å, 1 N at 1.47 to 1.49 Å and 2 C at 1.52 to 1.55 Å", "C4, C6, C13 and C26": "1 H at 1.09 to 1.10 Å and 3 C at 1.52 to 1.59 Å", "C5": "3 C (1 at 1.51, 1 at 1.53 and 1 at 1.59 Å) and 1 N at 1.51 Å", "C7": "1 O at 1.40 Å and 3 C (1 at 1.52, 1 at 1.54 and 1 at 1.57 Å)", "C8, C15, C19, C24, C28, C29 and C30": "2 H at 1.09 to 1.10 Å (106 to 109° apart) and 2 C at 1.52 to 1.54 Å (C–C–C 99 to 113°)", "C11 and C16": "3 C at 1.35 to 1.52 Å", "C12 and C17": "1 H at 1.09 to 1.11 Å, 1 O at 1.43 to 1.45 Å and 2 C at 1.51 to 1.53 Å", "C18": "3 H at 1.09 Å and 1 C at 1.52 Å", "C20 and C23": "3 H at 1.09 to 1.10 Å and 1 O at 1.41 to 1.44 Å", "C21 and C22": "2 O at 1.21 to 1.35 Å and 1 C at 1.48 Å", "C25": "3 C (2 at 1.40 and 1 at 1.48 Å)", "H1, H2, H3, H4, H5, H6, H7, H8, H9, H10, H12, H13, H14, H15, H16, H17, H18, H19, H20, H21, H22, H23, H24, H25, H26, H27, H28, H29, H30, H31, H32, H33, H34, H35, H36 and H37": "1 C at 1.08 to 1.11 Å", "H11": "1 O at 0.98 Å, facing 1 O at 1.70 Å (O–H···O 155°)", "O1": "1 H at 0.98 Å and 1 C at 1.40 Å", "O2, O4 and O5": "2 C at 1.33 to 1.45 Å (114 to 117° apart)", "O3 and O6": "1 C at 1.21 to 1.23 Å", "N": "3 C (1 at 1.47, 1 at 1.49 and 1 at 1.51 Å)"}, "lowest_mixture_of_other_formulas": [{"formula": "CH4", "space_group": "I-43m", "share_of_atoms": 0.372, "formation_energy_eV_per_atom": -0.258, "structure_is_from": "the Materials Project"}, {"formula": "C", "share_of_atoms": 0.331}, {"formula": "H2O", "space_group": "R-3", "share_of_atoms": 0.203, "formation_energy_eV_per_atom": -1.067, "structure_is_from": "the Materials Project"}, {"formula": "NH3·H2O", "space_group": "Pbca", "share_of_atoms": 0.095, "formation_energy_eV_per_atom": -0.675}], "energy_above_that_mixture_meV_per_atom": 168}, "structure": {"cell": {"a": 8.192, "b": 8.656, "c": 10.362, "alpha": 78.39, "beta": 67.97, "gamma": 61.96}, "sites": [["C", "1a", 0, 0, 0], ["C", "1a", -0.0015, 0.4451, 0.8515], ["C", "1a", 0.0637, 0.7477, 0.2129], ["C", "1a", 0.0633, 0.3386, 0.5019], ["C", "1a", 0.0681, 0.4235, 0.6153], ["C", "1a", 0.1084, 0.5597, 0.8192], ["C", "1a", 0.125, 0.6442, 0.6689], ["C", "1a", 0.1336, 0.0531, 0.3479], ["C", "1a", 0.1724, 0.8462, 0.9756], ["C", "1a", 0.2061, 0.7205, 0.0821], ["C", "1a", 0.2102, 0.5035, 0.5641], ["C", "1a", 0.2535, 0.157, 0.2875], ["C", "1a", 0.2669, 0.2343, 0.4013], ["C", "1a", 0.2969, 0.1926, 0.7592], ["C", "1a", 0.3081, 0.4471, 0.8388], ["C", "1a", 0.3559, 0.4653, 0.4413], ["C", "1a", 0.3827, 0.3438, 0.3408], ["C", "1a", 0.4174, 0.0319, 0.6698], ["C", "1a", 0.4239, 0.2809, 0.7543], ["C", "1a", 0.4655, 0.0054, 0.0767], ["C", "1a", 0.5, 0.5379, 0.3983], ["C", "1a", 0.6778, 0.1939, 0.1583], ["C", "1a", 0.7202, 0.6178, 0.2123], ["C", "1a", 0.7993, 0.5431, 0.8323], ["C", "1a", 0.8605, 0.029, 0.1327], ["C", "1a", 0.8638, 0.5863, 0.6769], ["C", "1a", 0.8915, 0.901, 0.2384], ["C", "1a", 0.9196, 0.738, 0.655], ["C", "1a", 0.9302, 0.1631, 0.4436], ["C", "1a", 0.9447, 0.2325, 0.5607], ["H", "1a", 0.0142, 0.1228, 0.6254], ["H", "1a", 0.0261, 0.6701, 0.8895], ["H", "1a", 0.0874, 0.651, 0.2967], ["H", "1a", 0.1252, 0.0037, 0.2629], ["H", "1a", 0.1869, 0.2647, 0.2183], ["H", "1a", 0.2111, 0.9397, 0.4069], ["H", "1a", 0.2799, 0.8234, 0.8724], ["H", "1a", 0.2529, 0.1435, 0.8667], ["H", "1a", 0.2838, 0.4123, 0.95], ["H", "1a", 0.3424, 0.6018, 0.063], ["H", "1a", 0.347, 0.6989, 0.6014], ["H", "1a", 0.326, 0.9813, 0.6556], ["H", "1a", 0.3485, 0.1228, 0.4581], ["H", "1a", 0.3512, 0.4178, 0.2474], ["H", "1a", 0.3934, 0.5223, 0.8117], ["H", "1a", 0.3852, 0.1233, 0.0228], ["H", "1a", 0.4123, 0.9076, 0.0855], ["H", "1a", 0.4952, 0.3101, 0.6464], ["H", "1a", 0.5096, 0.0575, 0.5683], ["H", "1a", 0.5159, 0.9293, 0.722], ["H", "1a", 0.5422, 0.187, 0.7947], ["H", "1a", 0.6207, 0.9535, 0.0152], ["H", "1a", 0.659, 0.7484, 0.2505], ["H", "1a", 0.702, 0.661, 0.8937], ["H", "1a", 0.7289, 0.4556, 0.8594], ["H", "1a", 0.7647, 0.6207, 0.0995], ["H", "1a", 0.7601, 0.6082, 0.6254], ["H", "1a", 0.7804, 0.9229, 0.34], ["H", "1a", 0.7992, 0.3151, 0.6284], ["H", "1a", 0.8438, 0.5295, 0.2484], ["H", "1a", 0.8207, 0.8401, 0.7317], ["H", "1a", 0.8498, 0.2723, 0.3835], ["H", "1a", 0.8463, 0.0861, 0.486], ["H", "1a", 0.9302, 0.7997, 0.551], ["H", "1a", 0.9724, 0.0983, 0.9173], ["H", "1a", 0.9957, 0.3787, 0.9538], ["H", "1a", 0.9846, 0.4498, 0.4411], ["O", "1a", 0.2055, 0.763, 0.6434], ["O", "1a", 0.4482, 0.0469, 0.2076], ["O", "1a", 0.5548, 0.5758, 0.4774], ["O", "1a", 0.5732, 0.5539, 0.2603], ["O", "1a", 0.5879, 0.2212, 0.296], ["O", "1a", 0.6187, 0.2919, 0.0677], ["N", "1a", 0.102, 0.3126, 0.7438]], "relaxed_in": "r²SCAN+rVV10", "before_relaxation": {"source": "a measured one from the Crystallography Open Database", "space_group": "P1", "cell": {"a": 8.314, "b": 8.758, "c": 10.651, "alpha": 78.82, "beta": 67.43, "gamma": 62.1}, "sites": [["C", "1a", 0, 0, 0], ["C", "1a", 0.0016, 0.4465, 0.84], ["C", "1a", 0.0643, 0.7522, 0.2051], ["C", "1a", 0.0687, 0.3351, 0.4984], ["C", "1a", 0.0726, 0.4207, 0.609], ["C", "1a", 0.1106, 0.5601, 0.8062], ["C", "1a", 0.1269, 0.642, 0.66], ["C", "1a", 0.1375, 0.0545, 0.3446], ["C", "1a", 0.1698, 0.8472, 0.9734], ["C", "1a", 0.2033, 0.724, 0.0761], ["C", "1a", 0.2137, 0.5007, 0.5568], ["C", "1a", 0.2526, 0.1608, 0.2847], ["C", "1a", 0.2701, 0.2335, 0.3962], ["C", "1a", 0.2982, 0.1949, 0.7486], ["C", "1a", 0.3088, 0.4497, 0.8236], ["C", "1a", 0.3564, 0.4634, 0.4361], ["C", "1a", 0.385, 0.3416, 0.3369], ["C", "1a", 0.4165, 0.0348, 0.6609], ["C", "1a", 0.4235, 0.2832, 0.7414], ["C", "1a", 0.4557, 0.0264, 0.0696], ["C", "1a", 0.4995, 0.5377, 0.3917], ["C", "1a", 0.6823, 0.1951, 0.1573], ["C", "1a", 0.7099, 0.6234, 0.2059], ["C", "1a", 0.8042, 0.5421, 0.8227], ["C", "1a", 0.8633, 0.0302, 0.1306], ["C", "1a", 0.8696, 0.5824, 0.6706], ["C", "1a", 0.8951, 0.9039, 0.2325], ["C", "1a", 0.9241, 0.7327, 0.6476], ["C", "1a", 0.9365, 0.1596, 0.4433], ["C", "1a", 0.9523, 0.229, 0.5569], ["H", "1a", 0.0162, 0.1312, 0.6121], ["H", "1a", 0.035, 0.6559, 0.873], ["H", "1a", 0.0855, 0.6669, 0.2748], ["H", "1a", 0.1247, 0.0138, 0.27], ["H", "1a", 0.1861, 0.2589, 0.2294], ["H", "1a", 0.2085, 0.9517, 0.3929], ["H", "1a", 0.2634, 0.8271, 0.8846], ["H", "1a", 0.2676, 0.1483, 0.8439], ["H", "1a", 0.29, 0.4194, 0.9211], ["H", "1a", 0.3207, 0.621, 0.0581], ["H", "1a", 0.3262, 0.703, 0.6068], ["H", "1a", 0.3295, 0.9942, 0.6524], ["H", "1a", 0.3434, 0.133, 0.4466], ["H", "1a", 0.3513, 0.4097, 0.2563], ["H", "1a", 0.3843, 0.5182, 0.7939], ["H", "1a", 0.3896, 0.1366, 0.0274], ["H", "1a", 0.394, 0.9509, 0.0793], ["H", "1a", 0.4829, 0.3108, 0.6452], ["H", "1a", 0.4898, 0.0633, 0.5705], ["H", "1a", 0.5062, 0.9437, 0.7034], ["H", "1a", 0.5293, 0.2016, 0.7761], ["H", "1a", 0.5919, 0.9706, 0.0122], ["H", "1a", 0.657, 0.7381, 0.2424], ["H", "1a", 0.7211, 0.6484, 0.8772], ["H", "1a", 0.7363, 0.4677, 0.8455], ["H", "1a", 0.7514, 0.6309, 0.1064], ["H", "1a", 0.7731, 0.6029, 0.6276], ["H", "1a", 0.8004, 0.9222, 0.3208], ["H", "1a", 0.8211, 0.3023, 0.6171], ["H", "1a", 0.821, 0.5435, 0.2342], ["H", "1a", 0.8326, 0.8219, 0.7177], ["H", "1a", 0.8611, 0.2572, 0.3937], ["H", "1a", 0.8676, 0.0857, 0.4829], ["H", "1a", 0.9279, 0.7867, 0.5564], ["H", "1a", 0.9771, 0.0834, 0.9294], ["H", "1a", 0.9913, 0.3931, 0.933], ["H", "1a", 0.9968, 0.4319, 0.4449], ["O", "1a", 0.2061, 0.7613, 0.6334], ["O", "1a", 0.4438, 0.0567, 0.1993], ["O", "1a", 0.5589, 0.569, 0.4669], ["O", "1a", 0.5621, 0.5605, 0.2574], ["O", "1a", 0.5896, 0.22, 0.2927], ["O", "1a", 0.6285, 0.2934, 0.0695], ["N", "1a", 0.1034, 0.3125, 0.7351]]}}, "measured": ["Measured at 100 K: a = 8.314 Å, b = 8.758 Å, c = 10.651 Å, α = 78.82°, β = 67.43° and γ = 62.10° (Journal of the American Chemical Society, 2009; COD 4104703). The relaxed volume is 5.0% smaller. In the measured cell, the relaxed fractional coordinates put every atom but H within 0.16 Å of its measured place, and every H within 0.33 Å. A measured place of H is often rough, above all where it was found with X-rays, which hardly see H and put it too near the atom that it is bonded to."], "notes_on_the_results": {"notes": ["DFT reaches this structure both by itself and after a learned potential has taken the relaxation's first steps. No distortion of lower symmetry was looked for, except any that an order of spins or orbitals brings, so the crystal may be unstable against one.", "Its volume ends 5% smaller than in the measured structure from which it began. The calculation leaves out thermal and zero-point expansion.", "The strongest bonds, judged by their lengths, form separate C₃₀H₃₇O₆N groups, and the shortest contact between those is H–H at 2.12 Å. Between atoms other than H it is C–O at 3.32 Å.", "No moments survive from a start with parallel spins.", "The band gap is direct, at the zone-boundary point k = (0.5, 0, 0). The valence bands are as high at the zone-boundary point k = (0.5, 0.5, 0), to within 0.01 eV. Here k is in the reciprocal axes of the conventional cell."]}, "run_times": {"relaxation_and_ground_state": ["The learned potential PET-MAD, first guess at the structure, which DFT may not use (74 atoms): 85 s on 4 vCPUs (Intel Xeon).", "r²SCAN+rVV10 single point, 2 runs (74 atoms, 18 k-points, spin-polarised): 22 to 31 s each on 16 vCPUs.", "r²SCAN+rVV10 relaxation, 3 runs (74 atoms): from 43 s (12 k-points, 15 steps) to 79 s (18 k-points, 12 steps) on 16 vCPUs (Intel Xeon), summing to 3.1 min.", "r²SCAN+rVV10 single point with band energies, 3 runs (74 atoms, 18 k-points): from 21 s (bands at 15 k-points) to 47 s (bands at 54 k-points) on 16 vCPUs, summing to 1.8 min.", "Together these used 1.7 vCPU-hours."]}}